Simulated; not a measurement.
{"formula": "GdTa3O9", "space_group": "P2_1/m", "property": "shifts of the vibrations at Γ with pressure", "method": {"name": "harmonic modes at Γ, from force constants by displacements in r²SCAN, in cells with 2% less and more volume, with the shape and atoms relaxed, in the same magnetic order", "program": "The DFT code, with our own scripts for the modes and their slopes", "known_error": "We haven't tested a magnet's slopes against measurement, but in 14 insulators without moments, half of 62 measured slopes, all under 10 cm⁻¹ per GPa, were met within 0.4."}, "notes": ["A Grüneisen parameter is −d ln ν/d ln V, and a slope is that times the frequency over the bulk modulus, both at zero pressure and 0 K.", "A line whose frequency is imaginary or zero is given no shift.", "In our tests, two codes' Grüneisen parameters differed by up to 0.15 for lines above 170 cm⁻¹, and mostly by up to 0.4 for those from 90 to 150, and none under 90 was compared. For a line near 90 cm⁻¹ that pressure softens fast, they were −5.9 and −4.4.", "Polar modes are taken at their transverse frequencies.", "The cell's angles change too, so the axes' changes needn't add up to the volume's.", "A negative frequency is an imaginary one.", "The values leave out spin–orbit coupling.", "The remaining notes are on the crystal's structure and ground state.", "In a wide-gap oxide of Ti, V, Nb, Ta, Mo or W, the gap in r²SCAN is typically 0 to 15% below the measured edge of absorption, by our tests.", "r²SCAN can choose the wrong magnetic order, or give one to a crystal that really has none."], "caution": "Some of these results are doubtful; see the notes after them.", "values": {"highest_mode_slope_cm-1_per_GPa": 2.2, "highest_mode_gruneisen_parameter": 0.34, "least_gruneisen_parameter_of_modes_from_50_cm-1": 0.0, "modes": [{"frequency_cm-1": -45, "symmetry": "Au", "allowed_in": "infrared", "gruneisen_parameter": null, "slope_cm-1_per_GPa": null, "kinetic_energy_and_motion": "Ta 92%"}, {"frequency_cm-1": 64, "symmetry": "Au", "allowed_in": "infrared", "gruneisen_parameter": 1.0, "slope_cm-1_per_GPa": 0.4, "kinetic_energy_and_motion": "Ta 90%"}, {"frequency_cm-1": 75, "symmetry": "Bg", "allowed_in": "Raman", "gruneisen_parameter": 1.4, "slope_cm-1_per_GPa": 0.7, "kinetic_energy_and_motion": "Ta 97%"}, {"frequency_cm-1": 87, "symmetry": "Au", "allowed_in": "infrared", "gruneisen_parameter": 1.0, "slope_cm-1_per_GPa": 0.6, "kinetic_energy_and_motion": "Ta 90%"}, {"frequency_cm-1": 91, "symmetry": "Ag", "allowed_in": "Raman", "gruneisen_parameter": 2.8, "slope_cm-1_per_GPa": 1.7, "kinetic_energy_and_motion": "Gd 86%"}, {"frequency_cm-1": 112, "symmetry": "Bu", "allowed_in": "infrared", "gruneisen_parameter": 3.5, "slope_cm-1_per_GPa": 2.7, "kinetic_energy_and_motion": "Gd 69%, Ta 28%"}, {"frequency_cm-1": 114, "symmetry": "Au", "allowed_in": "infrared", "gruneisen_parameter": 1.8, "slope_cm-1_per_GPa": 1.4, "kinetic_energy_and_motion": "Gd 49%, Ta 45%"}, {"frequency_cm-1": 123, "symmetry": "Ag", "allowed_in": "Raman", "gruneisen_parameter": 2.1, "slope_cm-1_per_GPa": 1.8, "kinetic_energy_and_motion": "Gd 60%, Ta 34%"}, {"frequency_cm-1": 131, "symmetry": "Bg", "allowed_in": "Raman", "gruneisen_parameter": 1.0, "slope_cm-1_per_GPa": 0.9, "kinetic_energy_and_motion": "Ta 50%, Gd 41%"}, {"frequency_cm-1": 132, "symmetry": "Bu", "allowed_in": "infrared", "gruneisen_parameter": 0.1, "slope_cm-1_per_GPa": 0.1, "kinetic_energy_and_motion": "Ta 40%, Gd 37%, O 23%"}, {"frequency_cm-1": 134, "symmetry": "Au", "allowed_in": "infrared", "gruneisen_parameter": 3.0, "slope_cm-1_per_GPa": 2.7, "kinetic_energy_and_motion": "O 47%, Ta 30%, Gd 23%"}, {"frequency_cm-1": 147, "symmetry": "Ag", "allowed_in": "Raman", "gruneisen_parameter": 1.4, "slope_cm-1_per_GPa": 1.4, "kinetic_energy_and_motion": "Ta 46%, Gd 37%, O 17%"}, {"frequency_cm-1": 153, "symmetry": "Bu", "allowed_in": "infrared", "gruneisen_parameter": 1.7, "slope_cm-1_per_GPa": 1.7, "kinetic_energy_and_motion": "Ta 64%, O 23%"}, {"frequency_cm-1": 156, "symmetry": "Bg", "allowed_in": "Raman", "gruneisen_parameter": 1.4, "slope_cm-1_per_GPa": 1.5, "kinetic_energy_and_motion": "Ta 68%, Gd 27%"}, {"frequency_cm-1": 160, "symmetry": "Bu", "allowed_in": "infrared", "gruneisen_parameter": 0.6, "slope_cm-1_per_GPa": 0.7, "kinetic_energy_and_motion": "Ta 51%, O 47%"}, {"frequency_cm-1": 166, "symmetry": "Au", "allowed_in": "infrared", "gruneisen_parameter": 0.6, "slope_cm-1_per_GPa": 0.7, "kinetic_energy_and_motion": "Ta 62%, O 36%"}, {"frequency_cm-1": 174, "symmetry": "Bu", "allowed_in": "infrared", "gruneisen_parameter": 1.94, "slope_cm-1_per_GPa": 2.3, "kinetic_energy_and_motion": "O 40%, Ta 33%, Gd 27%"}, {"frequency_cm-1": 179, "symmetry": "Ag", "allowed_in": "Raman", "gruneisen_parameter": 0.97, "slope_cm-1_per_GPa": 1.2, "kinetic_energy_and_motion": "Ta 69%, O 26%"}, {"frequency_cm-1": 198, "symmetry": "Au", "allowed_in": "infrared", "gruneisen_parameter": 0.22, "slope_cm-1_per_GPa": 0.3, "kinetic_energy_and_motion": "Ta 53%, O 46%"}, {"frequency_cm-1": 200, "symmetry": "Bg", "allowed_in": "Raman", "gruneisen_parameter": 0.73, "slope_cm-1_per_GPa": 1.0, "kinetic_energy_and_motion": "Ta 51%, Gd 29%, O 19%"}, {"frequency_cm-1": 200, "symmetry": "Bu", "allowed_in": "infrared", "gruneisen_parameter": 0.0, "slope_cm-1_per_GPa": 0.0, "kinetic_energy_and_motion": "O 69%, Ta 26%"}, {"frequency_cm-1": 203, "symmetry": "Ag", "allowed_in": "Raman", "gruneisen_parameter": 2.05, "slope_cm-1_per_GPa": 2.8, "kinetic_energy_and_motion": "O 65%, Ta 30%"}, {"frequency_cm-1": 218, "symmetry": "Bu", "allowed_in": "infrared", "gruneisen_parameter": 0.71, "slope_cm-1_per_GPa": 1.1, "kinetic_energy_and_motion": "Ta 70%, O 28%"}, {"frequency_cm-1": 222, "symmetry": "Ag", "allowed_in": "Raman", "gruneisen_parameter": 1.05, "slope_cm-1_per_GPa": 1.6, "kinetic_energy_and_motion": "O 59%, Ta 36%"}, {"frequency_cm-1": 239, "symmetry": "Au", "allowed_in": "infrared", "gruneisen_parameter": 0.14, "slope_cm-1_per_GPa": 0.2, "kinetic_energy_and_motion": "O 86%"}, {"frequency_cm-1": 244, "symmetry": "Bu", "allowed_in": "infrared", "gruneisen_parameter": 0.43, "slope_cm-1_per_GPa": 0.7, "kinetic_energy_and_motion": "O 92%"}, {"frequency_cm-1": 258, "symmetry": "Ag", "allowed_in": "Raman", "gruneisen_parameter": 0.59, "slope_cm-1_per_GPa": 1.0, "kinetic_energy_and_motion": "O 82%, Ta 17%"}, {"frequency_cm-1": 260, "symmetry": "Bg", "allowed_in": "Raman", "gruneisen_parameter": 0.52, "slope_cm-1_per_GPa": 0.9, "kinetic_energy_and_motion": "O 87%"}, {"frequency_cm-1": 274, "symmetry": "Bu", "allowed_in": "infrared", "gruneisen_parameter": 0.53, "slope_cm-1_per_GPa": 1.0, "kinetic_energy_and_motion": "O 93%"}, {"frequency_cm-1": 283, "symmetry": "Ag", "allowed_in": "Raman", "gruneisen_parameter": 0.96, "slope_cm-1_per_GPa": 1.8, "kinetic_energy_and_motion": "O 92%"}, {"frequency_cm-1": 290, "symmetry": "Bg", "allowed_in": "Raman", "gruneisen_parameter": 0.18, "slope_cm-1_per_GPa": 0.3, "kinetic_energy_and_motion": "O 97%"}, {"frequency_cm-1": 310, "symmetry": "Ag", "allowed_in": "Raman", "gruneisen_parameter": 0.11, "slope_cm-1_per_GPa": 0.2, "kinetic_energy_and_motion": "O 97%"}, {"frequency_cm-1": 311, "symmetry": "Au", "allowed_in": "infrared", "gruneisen_parameter": 1.2, "slope_cm-1_per_GPa": 2.5, "kinetic_energy_and_motion": "O 96%"}, {"frequency_cm-1": 314, "symmetry": "Bu", "allowed_in": "infrared", "gruneisen_parameter": 0.55, "slope_cm-1_per_GPa": 1.2, "kinetic_energy_and_motion": "O 69%, Ta 28%"}, {"frequency_cm-1": 320, "symmetry": "Bu", "allowed_in": "infrared", "gruneisen_parameter": 0.44, "slope_cm-1_per_GPa": 0.9, "kinetic_energy_and_motion": "O 75%, Ta 25%"}, {"frequency_cm-1": 329, "symmetry": "Au", "allowed_in": "infrared", "gruneisen_parameter": 1.71, "slope_cm-1_per_GPa": 3.8, "kinetic_energy_and_motion": "O 81%, Ta 19%; stretches Ta–O"}, {"frequency_cm-1": 339, "symmetry": "Bu", "allowed_in": "infrared", "gruneisen_parameter": 1.69, "slope_cm-1_per_GPa": 3.9, "kinetic_energy_and_motion": "O 79%, Ta 20%"}, {"frequency_cm-1": 344, "symmetry": "Bg", "allowed_in": "Raman", "gruneisen_parameter": 1.21, "slope_cm-1_per_GPa": 2.8, "kinetic_energy_and_motion": "O 99%"}, {"frequency_cm-1": 349, "symmetry": "Au", "allowed_in": "infrared", "gruneisen_parameter": 1.45, "slope_cm-1_per_GPa": 3.5, "kinetic_energy_and_motion": "O 77%, Ta 23%"}, {"frequency_cm-1": 349, "symmetry": "Ag", "allowed_in": "Raman", "gruneisen_parameter": 1.91, "slope_cm-1_per_GPa": 4.5, "kinetic_energy_and_motion": "O 84%, Ta 16%"}, {"frequency_cm-1": 357, "symmetry": "Bu", "allowed_in": "infrared", "gruneisen_parameter": 1.17, "slope_cm-1_per_GPa": 2.8, "kinetic_energy_and_motion": "O 96%"}, {"frequency_cm-1": 360, "symmetry": "Ag", "allowed_in": "Raman", "gruneisen_parameter": 1.01, "slope_cm-1_per_GPa": 2.5, "kinetic_energy_and_motion": "O 91%"}, {"frequency_cm-1": 367, "symmetry": "Bg", "allowed_in": "Raman", "gruneisen_parameter": 1.9, "slope_cm-1_per_GPa": 4.7, "kinetic_energy_and_motion": "O 94%"}, {"frequency_cm-1": 380, "symmetry": "Ag", "allowed_in": "Raman", "gruneisen_parameter": 1.46, "slope_cm-1_per_GPa": 3.8, "kinetic_energy_and_motion": "O 96%"}, {"frequency_cm-1": 383, "symmetry": "Au", "allowed_in": "infrared", "gruneisen_parameter": 2.34, "slope_cm-1_per_GPa": 6.1, "kinetic_energy_and_motion": "O 97%; stretches Ta–O"}, {"frequency_cm-1": 390, "symmetry": "Bu", "allowed_in": "infrared", "gruneisen_parameter": 1.25, "slope_cm-1_per_GPa": 3.3, "kinetic_energy_and_motion": "O 89%"}, {"frequency_cm-1": 398, "symmetry": "Ag", "allowed_in": "Raman", "gruneisen_parameter": 0.69, "slope_cm-1_per_GPa": 1.9, "kinetic_energy_and_motion": "O 96%"}, {"frequency_cm-1": 400, "symmetry": "Bu", "allowed_in": "infrared", "gruneisen_parameter": 1.52, "slope_cm-1_per_GPa": 4.1, "kinetic_energy_and_motion": "O 86%"}, {"frequency_cm-1": 421, "symmetry": "Bg", "allowed_in": "Raman", "gruneisen_parameter": 1.58, "slope_cm-1_per_GPa": 4.5, "kinetic_energy_and_motion": "O 97%"}, {"frequency_cm-1": 424, "symmetry": "Ag", "allowed_in": "Raman", "gruneisen_parameter": 0.84, "slope_cm-1_per_GPa": 2.4, "kinetic_energy_and_motion": "O 98%"}, {"frequency_cm-1": 441, "symmetry": "Bu", "allowed_in": "infrared", "gruneisen_parameter": 1.32, "slope_cm-1_per_GPa": 3.9, "kinetic_energy_and_motion": "O 82%, Ta 18%"}, {"frequency_cm-1": 445, "symmetry": "Bg", "allowed_in": "Raman", "gruneisen_parameter": 0.65, "slope_cm-1_per_GPa": 2.0, "kinetic_energy_and_motion": "O 99%; stretches Ta–O"}, {"frequency_cm-1": 458, "symmetry": "Au", "allowed_in": "infrared", "gruneisen_parameter": 1.29, "slope_cm-1_per_GPa": 4.0, "kinetic_energy_and_motion": "O 97%; stretches Ta–O"}, {"frequency_cm-1": 461, "symmetry": "Ag", "allowed_in": "Raman", "gruneisen_parameter": 1.28, "slope_cm-1_per_GPa": 4.0, "kinetic_energy_and_motion": "O 98%"}, {"frequency_cm-1": 466, "symmetry": "Bu", "allowed_in": "infrared", "gruneisen_parameter": 1.47, "slope_cm-1_per_GPa": 4.6, "kinetic_energy_and_motion": "O 93%"}, {"frequency_cm-1": 478, "symmetry": "Ag", "allowed_in": "Raman", "gruneisen_parameter": 0.66, "slope_cm-1_per_GPa": 2.1, "kinetic_energy_and_motion": "O 99%"}, {"frequency_cm-1": 479, "symmetry": "Bu", "allowed_in": "infrared", "gruneisen_parameter": 0.78, "slope_cm-1_per_GPa": 2.5, "kinetic_energy_and_motion": "O 94%"}, {"frequency_cm-1": 485, "symmetry": "Au", "allowed_in": "infrared", "gruneisen_parameter": 1.57, "slope_cm-1_per_GPa": 5.2, "kinetic_energy_and_motion": "O 97%; stretches Ta–O"}, {"frequency_cm-1": 494, "symmetry": "Ag", "allowed_in": "Raman", "gruneisen_parameter": 1.19, "slope_cm-1_per_GPa": 4.0, "kinetic_energy_and_motion": "O 98%"}, {"frequency_cm-1": 547, "symmetry": "Bg", "allowed_in": "Raman", "gruneisen_parameter": 1.46, "slope_cm-1_per_GPa": 5.4, "kinetic_energy_and_motion": "O 99%; stretches Ta–O"}, {"frequency_cm-1": 561, "symmetry": "Bu", "allowed_in": "infrared", "gruneisen_parameter": 1.09, "slope_cm-1_per_GPa": 4.1, "kinetic_energy_and_motion": "O 93%"}, {"frequency_cm-1": 583, "symmetry": "Au", "allowed_in": "infrared", "gruneisen_parameter": 1.15, "slope_cm-1_per_GPa": 4.5, "kinetic_energy_and_motion": "O 99%; stretches Ta–O"}, {"frequency_cm-1": 590, "symmetry": "Au", "allowed_in": "infrared", "gruneisen_parameter": 1.01, "slope_cm-1_per_GPa": 4.0, "kinetic_energy_and_motion": "O 99%; stretches Ta–O"}, {"frequency_cm-1": 599, "symmetry": "Bg", "allowed_in": "Raman", "gruneisen_parameter": 1.39, "slope_cm-1_per_GPa": 5.7, "kinetic_energy_and_motion": "O 99%; stretches Ta–O"}, {"frequency_cm-1": 614, "symmetry": "Bg", "allowed_in": "Raman", "gruneisen_parameter": 1.0, "slope_cm-1_per_GPa": 4.2, "kinetic_energy_and_motion": "O 99%; stretches Ta–O"}, {"frequency_cm-1": 629, "symmetry": "Bu", "allowed_in": "infrared", "gruneisen_parameter": 1.14, "slope_cm-1_per_GPa": 4.9, "kinetic_energy_and_motion": "O 96%; stretches Ta–O"}, {"frequency_cm-1": 645, "symmetry": "Ag", "allowed_in": "Raman", "gruneisen_parameter": 1.46, "slope_cm-1_per_GPa": 6.4, "kinetic_energy_and_motion": "O 99%; stretches Ta–O"}, {"frequency_cm-1": 659, "symmetry": "Ag", "allowed_in": "Raman", "gruneisen_parameter": 0.94, "slope_cm-1_per_GPa": 4.2, "kinetic_energy_and_motion": "O 97%; stretches Ta–O"}, {"frequency_cm-1": 680, "symmetry": "Au", "allowed_in": "infrared", "gruneisen_parameter": 1.04, "slope_cm-1_per_GPa": 4.8, "kinetic_energy_and_motion": "O 96%; stretches Ta–O"}, {"frequency_cm-1": 701, "symmetry": "Bg", "allowed_in": "Raman", "gruneisen_parameter": 0.98, "slope_cm-1_per_GPa": 4.7, "kinetic_energy_and_motion": "O 97%; stretches Ta–O"}, {"frequency_cm-1": 823, "symmetry": "Bu", "allowed_in": "infrared", "gruneisen_parameter": 0.64, "slope_cm-1_per_GPa": 3.6, "kinetic_energy_and_motion": "O 98%; stretches Ta–O"}, {"frequency_cm-1": 869, "symmetry": "Bg", "allowed_in": "Raman", "gruneisen_parameter": 0.59, "slope_cm-1_per_GPa": 3.5, "kinetic_energy_and_motion": "O 100%; stretches Ta–O"}, {"frequency_cm-1": 873, "symmetry": "Au", "allowed_in": "infrared", "gruneisen_parameter": 0.64, "slope_cm-1_per_GPa": 3.8, "kinetic_energy_and_motion": "O 100%; stretches Ta–O"}, {"frequency_cm-1": 940, "symmetry": "Ag", "allowed_in": "Raman", "gruneisen_parameter": 0.43, "slope_cm-1_per_GPa": 2.7, "kinetic_energy_and_motion": "O 97%; stretches Ta–O"}, {"frequency_cm-1": 961, "symmetry": "Bg", "allowed_in": "Raman", "gruneisen_parameter": 0.34, "slope_cm-1_per_GPa": 2.2, "kinetic_energy_and_motion": "O 99%; stretches Ta–O"}], "bulk_modulus_GPa": 147, "percent_change_of_axes_for_1_percent_of_volume": {"a": 0.33, "b": 0.3, "c": 0.37}}, "structure": {"cell": {"a": 5.313, "b": 7.485, "c": 8.223, "beta": 92.44}, "sites": [["Gd", "2e", 0.0338, 0.25, 0.4349], ["Ta", "2a", 0, 0, 0], ["Ta", "4f", 0.4729, 0.0074, 0.6984], ["O", "2e", 0.0947, 0.25, 0.9807], ["O", "2e", 0.3422, 0.25, 0.657], ["O", "2e", 0.4295, 0.25, 0.3122], ["O", "4f", 0.1506, 0.5613, 0.7855], ["O", "4f", 0.2616, 0.5409, 0.467], ["O", "4f", 0.3226, 0.5536, 0.1204]], "relaxed_in": "r²SCAN", "starting_structure": "a calculated one from the Materials Project"}, "ground_state": {"method": "r²SCAN", "program": "dft", "energy_above_hull_meV_per_atom": 0, "magnetic_order": "antiferromagnetic", "kind_of_order_is_decided_in_this_method": false}, "notes_on_the_results": {"notes": ["The lowest frequency is too near zero to tell whether the crystal would distort, since for such a vibration a real one under 60 cm⁻¹ can't be told from an imaginary one.", "Its harmonic spectrum, by frozen waves, has a mode of 45i cm⁻¹ at Γ, so the crystal may distort at 0 K, and all of this is for the undistorted structure.", "The remaining notes are on the crystal's structure and ground state.", "Learned potentials relaxed some other structures of this formula and put them higher, and DFT didn't calculate them, so one may still be lower.", "The magnetic order is undecided, since the lowest states are too close to rank with confidence."]}, "run_times": {"this_property": ["r²SCAN relaxation in a fixed cell, 7 runs (26 atoms, 126 k-points, spin-polarised): from 65 s (2 steps) to 2.5 min (5 steps) on 16 vCPUs (AMD EPYC), summing to 13 min.", "r²SCAN finite-difference Γ-point phonons with their ground state, 3 runs (26 atoms, 36 k-points, spin-polarised): 11 to 19 min each on 16 vCPUs (AMD EPYC), summing to 47 min.", "Together these used 16 vCPU-hours."]}}